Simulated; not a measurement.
{"formula": "ZnO", "space_group": "P3m1", "property": "dielectric response", "method": {"name": "r²SCAN perturbation theory, at 0 K", "program": "dft", "known_error": "In our tests against measurements, in r²SCAN, electronic permittivities of main-group and closed-shell compounds were typically 4% too high (65 crystals), and static ones under 20 were 4% off (85, mostly measured at room temperature)."}, "notes": ["In our tests on crystals that have gaps under 1.5 eV and no Pb or Bi, the electronic permittivity was up to 40% off.", "The indices and the reflectance, at normal incidence, hold well below the gap and above the vibrations, and the polarisability is by Clausius and Mossotti's relation. A single permittivity is a mean over directions, and the single index and the reflectance follow from the mean electronic permittivity. The principal indices are listed lowest first, and the birefringence is their spread.", "Tensors have x along a and y in the plane of a and b, and a Born tensor is that of the atom at its site's listed position, with a row for each direction of the field. An element's sites are numbered in the structure's order.", "The listed frequencies are harmonic, at Γ and transverse, with each degenerate set given once. Stability away from Γ wasn't calculated.", "The static permittivity is for a cell that keeps its shape, so it leaves out any part from a piezoelectric strain.", "The remaining notes are on the crystal's structure and ground state.", "The gap of an oxide of Zn, Cd, In or tetravalent Sn in r²SCAN is often half the real one."], "caution": "Some of these results are doubtful; see the notes after them.", "values": {"static_permittivity": 9.2, "electronic_permittivity": 4.46, "ionic_permittivity": 4.74, "refractive_index": 2.11, "principal_refractive_indices": [2.109, 2.109, 2.115], "birefringence": 0.005, "reflectance_below_the_gap": 0.128, "electronic_polarisability_Å3_per_formula_unit": 3.02, "static_permittivity_tensor": [[9.1, 0, 0], [0, 9.1, 0], [0, 0, 9.4]], "electronic_permittivity_tensor": [[4.45, 0, 0], [0, 4.45, 0], [0, 0, 4.47]], "born_charges_e": [{"site": "Zn1", "mean": 2.11, "tensor": [[2.09, 0, 0], [0, 2.09, 0], [0, 0, 2.16]]}, {"site": "Zn2", "mean": 2.11, "tensor": [[2.11, 0, 0], [0, 2.11, 0], [0, 0, 2.1]]}, {"site": "Zn3", "mean": 2.1, "tensor": [[2.08, 0, 0], [0, 2.08, 0], [0, 0, 2.14]]}, {"site": "Zn4", "mean": 2.11, "tensor": [[2.12, 0, 0], [0, 2.12, 0], [0, 0, 2.11]]}, {"site": "Zn5", "mean": 2.11, "tensor": [[2.12, 0, 0], [0, 2.12, 0], [0, 0, 2.1]]}, {"site": "O1", "mean": -2.11, "tensor": [[-2.09, 0, 0], [0, -2.09, 0], [0, 0, -2.15]]}, {"site": "O2", "mean": -2.11, "tensor": [[-2.11, 0, 0], [0, -2.11, 0], [0, 0, -2.1]]}, {"site": "O3", "mean": -2.1, "tensor": [[-2.1, 0, 0], [0, -2.1, 0], [0, 0, -2.11]]}, {"site": "O4", "mean": -2.11, "tensor": [[-2.1, 0, 0], [0, -2.1, 0], [0, 0, -2.15]]}, {"site": "O5", "mean": -2.11, "tensor": [[-2.12, 0, 0], [0, -2.12, 0], [0, 0, -2.1]]}], "infrared_active_frequencies_cm-1": [57, 57, 84, 86, 156, 156, 249, 250, 385, 393, 406, 407, 425, 427, 550, 552, 559, 560], "permittivity_that_each_adds": [0.0, 0.0, 0.0, 0.0, 0.0, 0.0, 0.0, 0.0, 1.64, 3.06, 0.0, 0.03, 0.0, 0.0, 0.0, 0.0, 0.0, 0.0], "other_optical_frequencies_cm-1": [], "highest_polar_longitudinal_frequency_cm-1": 562}, "measured": ["Measured on ZnO (P63mc): electronic permittivity 3.7.", "Measured on ZnO (wurtzite, P63mc): electronic permittivity 3.7 (298 K).", "Measured on ZnO (P63mc): highest zone-centre phonon 551.7 cm⁻¹ (single crystal, 10 K, inelastic neutron scattering).", "Measured on ZnO (P63mc): refractive index 2 (visible).", "Measured on ZnO (P63mc): refractive index 2.1 (at 550 nm, transparent contact layer material).", "Measured on ZnO (P63mc): refractive index 2.029 (at 589 nm).", "Measured on ZnO (zincite, P63mc): size of the birefringence 0.016 (at 589 nm, natural crystal, 99.63% ZnO).", "Measured on ZnO (hexagonal, P63mc): size of the birefringence 0.016 (at 589 nm).", "Measured on ZnO (P63mc): static permittivity 8.33.", "Measured on ZnO (P63mc): static permittivity 9.26.", "Measured on ZnO (P63mc): static permittivity 8.84 (300 K, for longitudinal acoustic mode).", "Measured on ZnO (wurtzite, P63mc): zone-centre LO phonon 579 cm⁻¹ (A1, Raman).", "Measured on ZnO (wurtzite, P63mc): zone-centre LO phonon 583 cm⁻¹ (E1 (E perpendicular to c)).", "Measured on ZnO (P63mc): zone-centre LO phonon 17.4 THz."], "structure": {"cell": {"a": 3.225, "c": 13.102}, "sites": [["Zn", "1a", 0, 0, 0], ["Zn", "1a", 0, 0, 0.3995], ["Zn", "1b", "1/3", "2/3", 0.1998], ["Zn", "1b", "1/3", "2/3", 0.5996], ["Zn", "1c", "2/3", "1/3", 0.7998], ["O", "1a", 0, 0, 0.2491], ["O", "1a", 0, 0, 0.8492], ["O", "1b", "1/3", "2/3", 0.0494], ["O", "1b", "1/3", "2/3", 0.4488], ["O", "1c", "2/3", "1/3", 0.649]], "relaxed_in": "r²SCAN", "starting_structure": "a calculated one from the Open Quantum Materials Database"}, "ground_state": {"method": "r²SCAN", "program": "dft", "energy_above_hull_meV_per_atom": 6, "magnetic_order": "none"}, "notes_on_the_results": {"notes": ["The k-mesh may be coarse for the vibrations. It wasn't refined further, since a small error in their forces would change the static permittivity by under 4%.", "The least direct gap is only 1.16 eV in r²SCAN, whose gaps are usually too narrow, so the electronic permittivity and the figures that grow with it may be too large. In our tests r²SCAN's ε∞ was 7% above measurement in GaAs, but 29% in Cu₂O, whose band edge has d states.", "Of the 4.74 that the ions add to the mean permittivity, 3.06 comes from the vibration at 393 cm⁻¹ (kinetic energy 80% O and 20% Zn) and 1.64 from that at 385 cm⁻¹ (80% O and 20% Zn). The polar vibrations' mean frequency, weighted by what each adds and taken over inverse squares, is 390 cm⁻¹.", "The lowest optical vibration's kinetic energy is 83% Zn and 17% O, and the highest one's 86% O and 14% Zn.", "The remaining notes are on the crystal's structure and ground state.", "The crystal lies 6 meV per atom above another structure of this formula, a measured one (COD 2300450) in space group P6_3mc."]}, "run_times": {"this_property": ["r²SCAN DFPT Γ-point phonons, permittivity and Born charges with their ground state (10 atoms, 225 k-points, 441-point k-mesh for the density and further k-points of its own for the field's response): 90 s on 16 vCPUs (AMD EPYC)."]}}